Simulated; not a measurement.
{"formula": "KGaH2", "space_group": "Pnma", "property": "spin–orbit splittings at the band edges", "method": {"name": "r²SCAN with spin–orbit coupling", "program": "dft", "known_error": "In our tests on 11 semiconductors with no atom heavier than tellurium, r²SCAN's split-off energies were typically 5% under the measured ones (in Carrier and Wei, arXiv:cond-mat/0403409), while its gaps are usually too narrow, and its spin splittings have had only one test against measurement (Sakano et al., arXiv:1205.3005)."}, "notes": ["The bands, and so the gap, were made self-consistent with spin–orbit coupling, with no atom moved.", "The crystal has an inversion, which with time reversal keeps every level twofold, so no band's spins are split.", "Coordinates of k are in the reciprocal axes of the conventional cell.", "The remaining notes are on the crystal's structure and ground state.", "The gap in r²SCAN is typically 20 to 30% too narrow, by our tests."], "structure": {"cell": {"a": 7.185, "b": 4.427, "c": 8.944}, "sites": [["K", "4c", 0.1245, 0.25, 0.1721], ["Ga", "4c", 0.065, 0.25, 0.538], ["H", "4c", 0.1007, 0.25, 0.7191], ["H", "4c", 0.2865, 0.25, 0.4852]], "relaxed_in": "r²SCAN", "starting_structure": "a guess, made by putting other elements into another crystal's structure, and relaxing or resizing it with learned potentials"}, "values": {"r²SCAN_gap_without_the_coupling_eV": 1.97, "r²SCAN_gap_with_the_coupling_eV": 1.97, "valence_top_at": "Γ", "conduction_bottom_at": "near k = (0.48, 0, 0)", "valence_spin_splitting_meV": 0, "valence_spin_splitting_coefficient_α_eV_Å": 0, "conduction_spin_splitting_meV": 0, "conduction_spin_splitting_coefficient_α_eV_Å": 0}, "ground_state": {"method": "r²SCAN", "program": "dft", "energy_above_hull_meV_per_atom": 0, "magnetic_order": "none"}, "notes_on_the_results": {"notes": ["Without the coupling, neither edge is a threefold level that lies clear of the other bands, so no split-off energy is given."]}, "run_times": {"this_property": ["r²SCAN+SOC single point with band energies (16 atoms, 36 k-points, with a search for the band edges over many further k-points): 7 s on 16 vCPUs (Intel Xeon)."]}}